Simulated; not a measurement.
{"film": "amorphous In–Ga oxide (In:Ga = 1:2)", "defect": "one added H", "method": "Plane-wave PAW DFT in VASP 6.6.1, with the potentials In_d, Ga_d_GW, Zn, O and H, at 450 eV, in a periodic amorphous cell of about 72 metal atoms, made self-consistent at the one k-point (¼, ¼, ¼). Each run begins with a rough one in PBEsol, which in a charged cell gives a BRMIX warning, as it starts from neutral atoms. Every run is a single point at a structure that r²SCAN relaxed in our DFT code, in a cell that a learned potential had quenched. A defect's structure is a minimum from a search about one site. It needn't be the lowest there, nor its charge the stable one. The cell has one defect for about 100 O, and a uniform background cancels any charge. Its O are matched to the perfect film's by the least movement, which also names any vacant site, and a distance from the defect is from the nearest of that site and its H. r²SCAN and LAK are meta-GGAs, and HSE06 is a screened hybrid. A quadrupole coupling, as NMR sees it, is C_Q = eQV_zz/h, where V_zz is the largest principal value in size of the electric field gradient at the nucleus, with the atoms at rest and no spin. η is that tensor's asymmetry, from 0 to 1, and near 1 the sign of C_Q means little. Q is 2.85783 for ²H, −25.58 for ¹⁷O, 772 for ¹¹⁵In, 107 for ⁷¹Ga and 122 for ⁶⁷Zn, in mb (Pyykkö, Mol. Phys. 116, 1328, 2018), the last good to 8%. The cores are frozen, so their polarisation is left out. The atoms described are any H, any hydroxyl's O, the nearest metal to any H on metal and, where electrons are trapped, the nearby metal or pair of metals whose spheres gain most s electrons in r²SCAN. Beside an H, those must also match the metals that hold the electrons in our DFT code. If that leaves no O or no metal, the most changed one is added, which is that within 4 Å whose 1s level the defect moves most, up or down. In, Ga and Zn count as bonded to O within 2.65, 2.35 and 2.5 Å, and to H within 2.45, 2.2 and 2.25, and H to O within 1.3. Sites with no such form, which can be most of them, give no value. Two sites that lead to one form count once, and a quantity is over those that have it in all its methods.", "film's_making": "The film is modelled by 8 cubic, periodic and stoichiometric cells of 180 atoms, with no surface and no hydrogen of their own. A learned potential cooled each from a melt, at 10 K/ps from 1,900 to 700 K, at no pressure. r²SCAN relaxed the cells to zero pressure, though a cube keeps a shear stress of about 1 GPa, and aged them: it put a vacancy (neutral, and +2) or a proton at each O, or a hydride beside each metal atom, relaxed, undid that and relaxed again, and kept any form that was over 0.04 eV lower with no O–O or metal–metal bond. A wider search can still find lower ones. A sputtered or ALD film isn't made so, and its structure may differ.", "known_errors": "Against PySCF's r²SCAN with all electrons in 11 small molecules, the gradients at In, Ga and Zn were on average 10 to 12% too small with the usual potentials, and 2 to 4% with semicore ones, which free the next s and p shells. With either they were about 4% too small at O, and 3% too large at H. In four cells of amorphous InGaZnO₄, semicore potentials raised In's by 10%, Ga's by 9% and Zn's by 4%. No value here is corrected for that. In five defects' cells with the usual potentials, a cutoff of 600 eV or four k-points moved an element's in r²SCAN by under 1% on average. No larger cell was tried, and no second code has repeated a film.", "lab_check": "Against seven measured couplings of Zn, Ga and O in crystalline oxides and hydroxides, r²SCAN's median miss was 20%, which misses our bar of 15%, LAK's 20% and HSE06's 18%. r²SCAN's were 20 to 26% too small at three Ga, 43% at the one Zn, and up to 17% too large at three O. With semicore potentials, which we tried afterwards, its median miss was 18%. We found none at In or H, or in a film.", "summary_of": "Quadrupole couplings", "density_g/cm³": 5.82, "cells": 8, "the size of ²H's C_Q at a hydroxyl's H at charge +1, in MHz": {"values": 32, "how_many_of_those_are_of_a_form_that": {"leaves a lasting rearrangement of the film": 10, "lies over another that a wider search found at its site": 4, "relaxes to another structure in HSE06": 1}, "mean": {"r²SCAN": 0.225, "LAK": 0.224, "HSE06": 0.226}, "standard_deviation": {"r²SCAN": 0.04, "LAK": 0.041, "HSE06": 0.041}, "least": {"r²SCAN": 0.161, "LAK": 0.157, "HSE06": 0.161}, "most": {"r²SCAN": 0.288, "LAK": 0.288, "HSE06": 0.29}, "mean_by_the_atom's_neighbours,_or_for_a_hydroxyl's_H_by_its_O's": {"Ga2 (7 values)": {"r²SCAN": 0.242, "LAK": 0.241, "HSE06": 0.243}, "In2Ga (7 values)": {"r²SCAN": 0.198, "LAK": 0.196, "HSE06": 0.199}, "InGa (10 values)": {"r²SCAN": 0.241, "LAK": 0.24, "HSE06": 0.242}, "InGa2 (4 values)": {"r²SCAN": 0.218, "LAK": 0.216, "HSE06": 0.219}}}, "the size of ²H's C_Q at a hydroxyl's H at charge −1 (with two electrons trapped on metals), in MHz": {"values": 33, "how_many_of_those_are_of_a_form_that": {"leaves a lasting rearrangement of the film": 21, "is of a sort that in HSE06 is almost never as stable as charge +1, except in Ga-rich films with no In": 33, "lies over another that a wider search found at its site": 6, "is shallow in r²SCAN, and may ionise in a larger cell": 4, "relaxes to another structure in HSE06": 1}, "mean": {"r²SCAN": 0.234, "LAK": 0.232, "HSE06": 0.235}, "standard_deviation": {"r²SCAN": 0.047, "LAK": 0.049, "HSE06": 0.048}, "least": {"r²SCAN": 0.06, "LAK": 0.054, "HSE06": 0.058}, "most": {"r²SCAN": 0.293, "LAK": 0.293, "HSE06": 0.295}, "mean_by_the_atom's_neighbours,_or_for_a_hydroxyl's_H_by_its_O's": {"Ga2 (6 values)": {"r²SCAN": 0.207, "LAK": 0.205, "HSE06": 0.208}, "In2 (4 values)": {"r²SCAN": 0.249, "LAK": 0.248, "HSE06": 0.25}, "In2Ga (4 values)": {"r²SCAN": 0.229, "LAK": 0.228, "HSE06": 0.231}, "InGa (11 values)": {"r²SCAN": 0.249, "LAK": 0.248, "HSE06": 0.25}, "InGa2 (7 values)": {"r²SCAN": 0.22, "LAK": 0.217, "HSE06": 0.221}}}, "the size of ²H's C_Q at an H on metal at charge −1, in MHz": {"values": 32, "how_many_of_those_are_of_a_form_that": {"is of a sort that usually isn't the lowest at this charge": 32, "leaves a lasting rearrangement of the film": 9, "lies over another that a wider search found at its site": 1}, "mean": {"r²SCAN": 0.066, "LAK": 0.069, "HSE06": 0.068}, "standard_deviation": {"r²SCAN": 0.018, "LAK": 0.019, "HSE06": 0.018}, "least": {"r²SCAN": 0.035, "LAK": 0.036, "HSE06": 0.036}, "most": {"r²SCAN": 0.095, "LAK": 0.099, "HSE06": 0.096}, "mean_by_the_atom's_neighbours,_or_for_a_hydroxyl's_H_by_its_O's": {"Ga (7 values)": {"r²SCAN": 0.082, "LAK": 0.086, "HSE06": 0.083}, "Ga2 (5 values)": {"r²SCAN": 0.081, "LAK": 0.084, "HSE06": 0.082}, "In2 (6 values)": {"r²SCAN": 0.06, "LAK": 0.063, "HSE06": 0.062}, "In2Ga (3 values)": {"r²SCAN": 0.042, "LAK": 0.044, "HSE06": 0.044}, "InGa (10 values)": {"r²SCAN": 0.059, "LAK": 0.062, "HSE06": 0.061}}}, "the size of ¹¹⁵In's C_Q at a metal with a share of the trapped electrons at charge −1 (with two electrons trapped on metals), in MHz": {"values": 40, "how_many_of_those_are_of_a_form_that": {"leaves a lasting rearrangement of the film": 25, "is of a sort that in HSE06 is almost never as stable as charge +1, except in Ga-rich films with no In": 40, "lies over another that a wider search found at its site": 7, "is shallow in r²SCAN, and may ionise in a larger cell": 6, "relaxes to another structure in HSE06": 1}, "mean": {"r²SCAN": 297, "LAK": 307, "HSE06": 316}, "standard_deviation": {"r²SCAN": 88, "LAK": 90, "HSE06": 92}, "most": {"r²SCAN": 476, "LAK": 489, "HSE06": 502}, "mean_by_the_atom's_neighbours,_or_for_a_hydroxyl's_H_by_its_O's": {"3 O (6 values)": {"r²SCAN": 353, "LAK": 364, "HSE06": 374}, "4 O (22 values)": {"r²SCAN": 304, "LAK": 313, "HSE06": 323}, "5 O (10 values)": {"r²SCAN": 249, "LAK": 259, "HSE06": 266}}}, "the size of ¹¹⁵In's C_Q at the most changed metal within 4 Å at charge +1, in MHz": {"values": 11, "how_many_of_those_are_of_a_form_that": {"lies over another that a wider search found at its site": 2, "leaves a lasting rearrangement of the film": 5, "relaxes to another structure in HSE06": 1}, "mean": {"r²SCAN": 241, "LAK": 239, "HSE06": 253}, "standard_deviation": {"r²SCAN": 86, "LAK": 86, "HSE06": 90}, "least": {"r²SCAN": 145, "LAK": 143, "HSE06": 154}, "most": {"r²SCAN": 425, "LAK": 422, "HSE06": 445}, "mean_by_the_atom's_neighbours,_or_for_a_hydroxyl's_H_by_its_O's": {"5 O (3 values)": {"r²SCAN": 208, "LAK": 205, "HSE06": 218}, "6 O (7 values)": {"r²SCAN": 251, "LAK": 249, "HSE06": 264}}}, "the size of ¹¹⁵In's C_Q at the nearest metal to an H on metal at charge −1, in MHz": {"values": 10, "how_many_of_those_are_of_a_form_that": {"is of a sort that usually isn't the lowest at this charge": 10, "leaves a lasting rearrangement of the film": 3}, "mean": {"r²SCAN": 278, "LAK": 275, "HSE06": 289}, "standard_deviation": {"r²SCAN": 64, "LAK": 63, "HSE06": 67}, "least": {"r²SCAN": 205, "LAK": 202, "HSE06": 213}, "most": {"r²SCAN": 397, "LAK": 390, "HSE06": 413}, "mean_by_the_atom's_neighbours,_or_for_a_hydroxyl's_H_by_its_O's": {"4 O and 1 H (3 values)": {"r²SCAN": 243, "LAK": 242, "HSE06": 253}, "5 O and 1 H (6 values)": {"r²SCAN": 275, "LAK": 273, "HSE06": 287}}}, "the size of ¹⁷O's C_Q at a hydroxyl's O at charge +1, in MHz": {"values": 32, "how_many_of_those_are_of_a_form_that": {"leaves a lasting rearrangement of the film": 10, "lies over another that a wider search found at its site": 4, "relaxes to another structure in HSE06": 1}, "mean": {"r²SCAN": 5.7, "LAK": 5.75, "HSE06": 5.78}, "standard_deviation": {"r²SCAN": 1.28, "LAK": 1.14, "HSE06": 1.33}, "least": {"r²SCAN": 2.96, "LAK": 3.26, "HSE06": 2.97}, "most": {"r²SCAN": 8.26, "LAK": 7.94, "HSE06": 8.44}, "mean_by_the_atom's_neighbours,_or_for_a_hydroxyl's_H_by_its_O's": {"Ga2 (7 values)": {"r²SCAN": 6.46, "LAK": 6.38, "HSE06": 6.57}, "In2Ga (7 values)": {"r²SCAN": 4.32, "LAK": 4.58, "HSE06": 4.33}, "InGa (10 values)": {"r²SCAN": 6.45, "LAK": 6.38, "HSE06": 6.58}, "InGa2 (4 values)": {"r²SCAN": 5.44, "LAK": 5.54, "HSE06": 5.46}}}, "the size of ¹⁷O's C_Q at a hydroxyl's O at charge −1 (with two electrons trapped on metals), in MHz": {"values": 33, "how_many_of_those_are_of_a_form_that": {"leaves a lasting rearrangement of the film": 21, "is of a sort that in HSE06 is almost never as stable as charge +1, except in Ga-rich films with no In": 33, "lies over another that a wider search found at its site": 6, "is shallow in r²SCAN, and may ionise in a larger cell": 4, "relaxes to another structure in HSE06": 1}, "mean": {"r²SCAN": 5.74, "LAK": 5.83, "HSE06": 5.82}, "standard_deviation": {"r²SCAN": 1.16, "LAK": 1.07, "HSE06": 1.2}, "least": {"r²SCAN": 2.45, "LAK": 2.79, "HSE06": 2.41}, "most": {"r²SCAN": 7.2, "LAK": 7.11, "HSE06": 7.35}, "mean_by_the_atom's_neighbours,_or_for_a_hydroxyl's_H_by_its_O's": {"Ga2 (6 values)": {"r²SCAN": 6.53, "LAK": 6.42, "HSE06": 6.69}, "In2 (4 values)": {"r²SCAN": 6.26, "LAK": 6.12, "HSE06": 6.42}, "In2Ga (4 values)": {"r²SCAN": 5.02, "LAK": 5.22, "HSE06": 5.05}, "InGa (11 values)": {"r²SCAN": 6.2, "LAK": 6.29, "HSE06": 6.28}, "InGa2 (7 values)": {"r²SCAN": 4.46, "LAK": 4.74, "HSE06": 4.47}}}, "the size of ¹⁷O's C_Q at the most changed O within 4 Å at charge −1, in MHz": {"values": 32, "how_many_of_those_are_of_a_form_that": {"is of a sort that usually isn't the lowest at this charge": 32, "leaves a lasting rearrangement of the film": 9, "lies over another that a wider search found at its site": 1}, "mean": {"r²SCAN": 4.34, "LAK": 4.1, "HSE06": 4.49}, "standard_deviation": {"r²SCAN": 1.42, "LAK": 1.33, "HSE06": 1.47}, "least": {"r²SCAN": 1.69, "LAK": 1.57, "HSE06": 1.74}, "most": {"r²SCAN": 6.35, "LAK": 5.94, "HSE06": 6.6}, "mean_by_the_atom's_neighbours,_or_for_a_hydroxyl's_H_by_its_O's": {"Ga3 (3 values)": {"r²SCAN": 5.4, "LAK": 5.12, "HSE06": 5.55}, "In2Ga (6 values)": {"r²SCAN": 5.0, "LAK": 4.66, "HSE06": 5.2}, "In2Ga2 (4 values)": {"r²SCAN": 2.58, "LAK": 2.46, "HSE06": 2.65}, "InGa2 (13 values)": {"r²SCAN": 4.91, "LAK": 4.63, "HSE06": 5.08}}}, "the size of ⁷¹Ga's C_Q at a metal with a share of the trapped electrons at charge −1 (with two electrons trapped on metals), in MHz": {"values": 19, "how_many_of_those_are_of_a_form_that": {"leaves a lasting rearrangement of the film": 14, "is of a sort that in HSE06 is almost never as stable as charge +1, except in Ga-rich films with no In": 19, "lies over another that a wider search found at its site": 4, "relaxes to another structure in HSE06": 1}, "mean": {"r²SCAN": 22.7, "LAK": 23.9, "HSE06": 23.6}, "standard_deviation": {"r²SCAN": 8.1, "LAK": 8.3, "HSE06": 8.4}, "least": {"r²SCAN": 12.9, "LAK": 13.6, "HSE06": 13.3}, "most": {"r²SCAN": 37.2, "LAK": 39.0, "HSE06": 38.4}}, "the size of ⁷¹Ga's C_Q at the most changed metal within 4 Å at charge +1, in MHz": {"values": 21, "how_many_of_those_are_of_a_form_that": {"leaves a lasting rearrangement of the film": 5, "lies over another that a wider search found at its site": 2}, "mean": {"r²SCAN": 19.6, "LAK": 19.8, "HSE06": 20.3}, "standard_deviation": {"r²SCAN": 7.2, "LAK": 7.3, "HSE06": 7.4}, "least": {"r²SCAN": 6.8, "LAK": 6.8, "HSE06": 7.1}, "most": {"r²SCAN": 34.1, "LAK": 34.7, "HSE06": 35.0}, "mean_by_the_atom's_neighbours,_or_for_a_hydroxyl's_H_by_its_O's": {"4 O (11 values)": {"r²SCAN": 18.0, "LAK": 18.0, "HSE06": 18.6}, "5 O (10 values)": {"r²SCAN": 21.4, "LAK": 21.7, "HSE06": 22.0}}}, "the size of ⁷¹Ga's C_Q at the nearest metal to an H on metal at charge −1, in MHz": {"values": 22, "how_many_of_those_are_of_a_form_that": {"is of a sort that usually isn't the lowest at this charge": 22, "leaves a lasting rearrangement of the film": 6, "lies over another that a wider search found at its site": 1}, "mean": {"r²SCAN": 20.5, "LAK": 20.5, "HSE06": 21.1}, "standard_deviation": {"r²SCAN": 8.0, "LAK": 8.0, "HSE06": 8.2}, "least": {"r²SCAN": 10.1, "LAK": 10.1, "HSE06": 10.3}, "most": {"r²SCAN": 35.4, "LAK": 35.2, "HSE06": 36.3}, "mean_by_the_atom's_neighbours,_or_for_a_hydroxyl's_H_by_its_O's": {"3 O and 1 H (8 values)": {"r²SCAN": 24.9, "LAK": 24.8, "HSE06": 25.6}, "4 O and 1 H (12 values)": {"r²SCAN": 16.0, "LAK": 16.1, "HSE06": 16.5}}}}